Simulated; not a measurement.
{"formula": "Sb10S3", "space_group": "R-3m", "property": "phonon-limited electrical resistivity", "method": {"name": "An attempt at harmonic phonons and their coupling to the electrons by linear response in PBEsol, with spin–orbit coupling", "program": "dft", "known_error": "In our tests on 16 heavy metals it gave 0.6 to 1.3 times the measured resistivities, and typically 0.85 times."}, "notes": ["The second relaxation and the linear response have no dispersion forces.", "The second relaxation has no spin–orbit coupling.", "It's in PBEsol since we don't run r²SCAN's linear response with spin–orbit coupling."], "structure": {"cell": {"a": 4.18, "c": 72.754}, "sites": [["Sb", "6c", 0, 0, 0.0728], ["Sb", "6c", 0, 0, 0.1498], ["Sb", "6c", 0, 0, 0.239], ["Sb", "6c", 0, 0, 0.311], ["Sb", "6c", 0, 0, 0.4616], ["S", "3a", 0, 0, 0], ["S", "6c", 0, 0, 0.3735]], "relaxed_in": "r²SCAN+rVV10", "starting_structure": "a guess, made by putting other elements into another crystal's structure, and relaxing or resizing it with learned potentials"}, "values": {"resistivity_300K_microohm_cm": null}, "ground_state": {"method": "r²SCAN+rVV10", "program": "dft", "energy_above_hull_meV_per_atom": 54, "magnetic_order": "none"}, "notes_on_the_results": {"notes": ["No value is given. In PBEsol it has an imaginary harmonic phonon, of 8.6i meV at q = (0, 0.5, 1) in the reciprocal axes of the cell that is given. The crystal may distort, or be held by its atoms' own motion, or the functional may be wrong. In that phonon, S has 96% of the atoms' mean square displacement. That displacement is 99% in the plane of a and b. Of the mean square motion between S and its nearest neighbours (Sb), 49% is along the bonds and the rest across them. For the linear response, the crystal was first relaxed again in PBEsol, where its volume is 4.0% smaller, its cell's proportions change by 4% and its atoms move by up to 0.11 Å."]}, "run_times": {"this_property": ["PBEsol single point (13 atoms, 49 k-points): 7 s on 4 vCPUs (Intel Xeon).", "PBEsol relaxation, 2 runs (13 atoms): 14 s (169 k-points, 9 steps) and 15 s (361 k-points, 6 steps) on 16 vCPUs (Intel Xeon).", "PBEsol+SOC DFPT electron–phonon coupling with its ground state, Boltzmann resistivity and Eliashberg equations, stopped early after an imaginary phonon (13 atoms, 128 k-points, 16-point q-mesh): 19 min on 60 vCPUs (Intel Xeon).", "Together these used 19 vCPU-hours."]}}